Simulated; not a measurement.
{"formula": "Fe3Ir", "space_group": "Fm-3m", "property": "Bader charges", "method": {"name": "r²SCAN, with Bader's analysis of the density", "program": "our DFT code", "known_error": "In our tests on over 100 crystals, our DFT code's and VASP's mean charges of an element differed by 0.01 e in the median, and by about 0.3 e at most, in perchlorates, where our DFT code's match a calculation with all the electrons."}, "notes": ["Sites are numbered by element in the order of the structure's list, and are given only where an element's atoms differ by 0.05 e or more.", "A Bader charge is not an oxidation state: in a salt it's usually smaller, and in an alloy it also counts how the atoms share the space.", "Our own script averages the atoms' charges, and gives any maximum of the density on a bond between two like atoms of a non-metal or metalloid to those atoms.", "Electrons between the atoms, as in an electride, count as an atom's unless the density has a maximum there.", "The values leave out spin–orbit coupling.", "The remaining notes are on the crystal's structure and ground state.", "r²SCAN puts the magnetic metals Cr, Fe and Co too low in energy beside many of their compounds, so one that has been made can seem unstable, most of all where that element is among its competing phases.", "The magnetic orders were compared without spin–orbit coupling, which is strong on Ir, and can change which is lowest.", "r²SCAN can give a metal moments that are too large, or that the real one lacks, and can choose the wrong order."], "structure": {"cell": {"a": 5.882}, "sites": [["Fe", "4a", 0, 0, 0], ["Fe", "8c", 0.25, 0.25, 0.25], ["Ir", "4b", 0.5, 0.5, 0.5]], "relaxed_in": "r²SCAN", "starting_structure": "a calculated one from the Alexandria database"}, "values": {"mean_charges_e": {"Fe": 0.41, "Ir": -1.24}, "charges_of_unlike_sites_e": {"Fe1": 0.29, "Fe2": 0.48}, "mean_basin_volumes_Å3": {"Fe": 10.6, "Ir": 19.0}}, "ground_state": {"method": "r²SCAN", "program": "our DFT code", "energy_above_hull_meV_per_atom": 7, "magnetic_order": "ferromagnetic"}, "notes_on_the_results": {"notes": ["The remaining notes are on the crystal's structure and ground state.", "The crystal lies 7 meV per atom above another structure of this formula, one built by analogy with a form of Fe₃Co, in space group P4/mmm."]}, "run_times": {"this_property": ["Our DFT code, r²SCAN single point with Bader charges (4 atoms, 16×16×16 k-mesh, spin-polarised): 28 s on 4 vCPUs (AMD EPYC)."]}}